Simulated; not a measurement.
{"formula": "Sr3Sc2Bi4", "space_group": "C2/m", "property": "orbital make-up of the electronic states", "method": {"name": "r²SCAN+rVV10, with Löwdin's projections of the states", "program": "our DFT code", "known_error": "In our tests on 61 crystals, our DFT code and VASP agreed within 0.05 eV on a centre and 1 point on a share nine times in ten, but another choice of orbitals often changes a share by 10 to 60% of itself, and typically moves a centre by 0.1 eV, or by 0.3 for an early metal's d and 0.7 for a metal's p."}, "notes": ["Our DFT code projects the states on free atoms' orbitals, made orthogonal by Löwdin's method, and our own script averages over energy, so counts and shares are approximate.", "A shell's centre is the mean energy of the middle 80% of its filled states, over all its element's atoms, and its marks are the means around their 10% and 90% points. Its count includes its share of the bonds, so a formally empty shell has one too.", "Energies are from the valence-band top, and states are counted down to −17 eV. A shell may have gaps between its marks, so its centre is a mean and needn't be a level. Weight in a distant band can pull a mark far out, and the centre too.", "The shares of the highest filled and the lowest empty state are means over any states that are degenerate with them. Those within 0.3 eV can differ, since a flatter band nearby can outweigh that state.", "The rest of the states lies in shells that aren't named, such as most elements' outer s, or in no orbital, as between the atoms. Most metals' empty p shells aren't projected on, so their neighbours' counts and shares take in part of that weight.", "The empty d shell of Sr is projected on for the shares, and not for the counts.", "The d shells of Sr and Sc are wide enough to take in part of the neighbours' states, so their weight in the filled states can be too high.", "These states are calculated without spin–orbit coupling, which would split Bi 6p, and could mix or swap the make-up of the band edges.", "The remaining notes are on the crystal's structure and ground state.", "The ground state's two gaps alone don't show whether spin–orbit coupling has inverted the bands.", "Without spin–orbit coupling, the gap in r²SCAN+rVV10 of a compound of Pb, Bi or Po can be far wider than the real one, as it is in PbTe and Bi₂Te₃.", "With spin–orbit coupling a gap in r²SCAN+rVV10 is usually too narrow, unless the bands are inverted, so it needn't be nearer the real one than the gap without."], "structure": {"cell": {"a": 15.142, "b": 4.785, "c": 10.553, "beta": 124.25}, "sites": [["Sr", "2a", 0, 0, 0], ["Sr", "4i", 0.3657, 0, 0.2636], ["Sc", "4i", 0.3212, 0, 0.6505], ["Bi", "4i", 0.0877, 0, 0.4037], ["Bi", "4i", 0.3224, 0, 0.916]], "relaxed_in": "r²SCAN+rVV10", "starting_structure": "a calculated one from the Alexandria database"}, "values": {"filled_shells": {"Sc 3d": {"electrons_per_atom": 1.7, "centre_eV": -1.46, "lower_mark_eV": null, "upper_mark_eV": -0.4}, "Bi 6s": {"electrons_per_atom": 1.8, "centre_eV": -10.18, "lower_mark_eV": -10.7, "upper_mark_eV": -9.2}, "Bi 6p": {"electrons_per_atom": 4.5, "centre_eV": -1.59, "lower_mark_eV": -2.9, "upper_mark_eV": -0.5}}, "shares_within_0.3_eV_of_the_valence_band_top_percent": {"Bi 6p": 63, "Sc 3d": 17, "Sr 4d": 15, "Bi 6s": 1, "the rest": 4}, "shares_within_0.3_eV_of_the_conduction_band_bottom_percent": {"Sc 3d": 78, "Sr 4d": 10, "Bi 6p": 4, "the rest": 7}, "shares_of_the_highest_filled_state_percent": {"Bi 6p": 64, "Sc 3d": 16, "Sr 4d": 16, "the rest": 4}, "shares_of_the_lowest_empty_state_percent": {"Sc 3d": 74, "Sr 4d": 9, "Bi 6p": 5, "Bi 6s": 1, "the rest": 10}}, "ground_state": {"method": "r²SCAN+rVV10", "program": "our DFT code", "energy_above_hull_meV_per_atom": 75, "magnetic_order": "none"}, "notes_on_the_results": {"notes": ["Part of Sc 3d lies far down, among the s bands, which pull its lower mark down to −4.8 eV, so that isn't given as a value."]}, "run_times": {"this_property": ["Our DFT code, r²SCAN+rVV10 single point with density of states, 2 runs (9 atoms, 7×7×7 k-mesh, 13×13×13 k-mesh for the density of states): 82 to 83 s each on 16 vCPUs (AMD EPYC).", "Of these, the runs added for the analysis of the shells (methods run: r²SCAN+rVV10) used 22 vCPU-minutes.", "Of these, the runs added for the analysis of the band edges (methods run: r²SCAN+rVV10) used 22 vCPU-minutes.", "A calculation may also rest on runs that weren't added for it."]}}